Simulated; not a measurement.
{"formula": "SrRh2SnSb", "space_group": "P4/nmm", "property": "Bader charges", "method": {"name": "r²SCAN, with Bader's analysis of the density", "program": "our DFT code", "known_error": "In our tests on over 100 crystals, our DFT code's and VASP's mean charges of an element differed by 0.01 e in the median, and by about 0.3 e at most, in perchlorates, where our DFT code's match a calculation with all the electrons."}, "notes": ["Sites are numbered by element in the order of the structure's list, and are given only where an element's atoms differ by 0.05 e or more.", "A Bader charge is not an oxidation state: in a salt it's usually smaller, and in an alloy it also counts how the atoms share the space.", "Our own script averages the atoms' charges, and gives any maximum of the density on a bond between two like atoms of a non-metal or metalloid to those atoms.", "Electrons between the atoms, as in an electride, count as an atom's unless the density has a maximum there.", "The values leave out spin–orbit coupling."], "caution": "The crystal's structure or ground state is in some doubt; see the notes after the results.", "values": {"mean_charges_e": {"Sr": 1.41, "Rh": -0.84, "Sn": 0.27, "Sb": 0.01}, "charges_of_unlike_sites_e": {"Rh1": -0.6, "Rh2": -1.09}, "mean_basin_volumes_Å3": {"Sr": 18.6, "Rh": 22.7, "Sn": 21.9, "Sb": 24.1}}, "structure": {"origin_choice": 2, "cell": {"a": 4.489, "c": 10.916}, "sites": [["Sr", "2c", 0.25, 0.25, 0.2479], ["Rh", "2a", 0.75, 0.25, 0], ["Rh", "2c", 0.25, 0.25, 0.6326], ["Sn", "2b", 0.75, 0.25, 0.5], ["Sb", "2c", 0.25, 0.25, 0.8723]], "relaxed_in": "r²SCAN", "starting_structure": "a calculated one from the Open Quantum Materials Database"}, "ground_state": {"method": "r²SCAN", "program": "our DFT code", "energy_above_hull_meV_per_atom": 0, "magnetic_order": "antiferromagnetic", "kind_of_order_is_decided_in_this_method": false}, "notes_on_the_results": {"notes": ["The remaining notes are on the crystal's structure and ground state.", "The magnetic order is undecided, since the lowest states are too close to rank with confidence. DFT often gives a metal weak moments that the real one lacks, so this one's may not be real."]}, "run_times": {"this_property": ["Our DFT code, r²SCAN single point with Bader charges (20 atoms, 256 k-points, spin-polarised): 73 s on 16 vCPUs (AMD EPYC)."]}}